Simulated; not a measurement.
{"formula": "Sr3CuFe2O8", "space_group": "Pmm2", "property": "lattice thermal conductivity", "of": {"temperature_K": 300}, "method": {"name": "the phonons' Boltzmann equation with three-phonon, four-phonon and isotope scattering but none by electrons or spins, and wave-like tunnelling between branches, on forces from r²SCAN+U", "program": "The DFT code, phono3py 4.13 and FourPhonon 1.3, with our own scripts for the force constants", "known_error": "In our test on six metals, against the lattice's part in published calculations that have the electrons' scattering, three came within 15% and three were about 2 to 4 times too high, and four carbides and nitrides that we checked for their high values were 4 to 9 times too high."}, "notes": ["The crystal is taken as perfectly ordered, and any mixing of its elements on one kind of site, as in a solid solution, would usually lower the conductivity, and greatly if their masses differ widely.", "The conductivity is a mean over directions, for the perfect lattice as it is at 0 K, whether or not that survives to this temperature.", "The force constants were fitted to the forces in 98 randomly displaced supercells, without the long-range forces of Born charges, which need a gap.", "The forces are those of the antiferromagnetic state that was calculated, at 0 K. Heat that the spins carry is left out, and so is their scattering of phonons. That scattering would lower the lattice's part, above all where the spins are disordered.", "The strongest bonds set the cubic forces' share, which says little of a loosely held atom.", "The carriers' medians are weighted by the heat that each mode carries, and that of the free path needn't be the product of the other two. These medians follow whichever modes still carry the heat, so more scattering can raise them.", "Branches are counted from the lowest at each wavevector.", "The phonons' mesh has 507 wavevectors, and a listed mode's share of the heat is that of all its equivalent wavevectors together. The modes nearest Γ also stand for the longer waves that the mesh misses, so their shares, and those of the lowest frequencies, depend on the mesh. The four-phonon rates are sampled at random, so the lifetime and share of a mode that is scattered mostly that way can be far off.", "Tunnelling between branches is in the conductivity, and is left out of the shares of the heat and of the medians.", "An element's sites are numbered in the order in which the structure lists them.", "The heat capacity and the diffusivity too are the vibrations' alone.", "The supercells' electrons are smeared by 0.2 eV, which weakens any anomaly that comes from the Fermi surface.", "Wavevectors q are in the reciprocal axes of the conventional cell.", "The remaining notes are on the crystal's structure and ground state.", "r²SCAN binds monovalent Cu in oxides too weakly against divalent Cu and the metal, by about 0.1 eV for each Cu atom in our test against measurement. So it makes Cu₂O unstable against CuO and Cu, though the real one is stable.", "r²SCAN+U can choose the wrong magnetic order, or give one to a crystal that really has none."], "caution": "Some of these results are doubtful; see the notes after them.", "structure": {"cell": {"a": 3.84, "b": 11.77, "c": 3.764}, "sites": [["Sr", "1a", 0, 0, 0], ["Sr", "2g", 0, 0.3271, 0.0011], ["Cu", "1d", 0.5, 0.5, 0.507], ["Fe", "2h", 0.5, 0.1663, 0.5], ["O", "1b", 0, 0.5, 0.537], ["O", "1c", 0.5, 0, 0.4997], ["O", "2g", 0, 0.1684, 0.5011], ["O", "2h", 0.5, 0.1715, 0.9999], ["O", "2h", 0.5, 0.3431, 0.4946]], "relaxed_in": "r²SCAN+U (U = 2.5 eV on Fe)", "starting_structure": "a calculated one, made by putting other elements into a structure from the Materials Project or the Crystallography Open Database and relaxing it with the learned potential PET-OMat"}, "values": {"conductivity_W_per_m_K": 2.6, "conductivity_by_axis_W_per_m_K": {"a": 3.3, "b": 1.7, "c": 2.7}, "isotopically_pure_conductivity_W_per_m_K": 2.6, "conductivity_in_100_nm_grains_W_per_m_K": 2.4, "conductivity_by_axis_within_one_100_nm_grain_W_per_m_K": {"a": 3.1, "b": 1.5, "c": 2.6}, "frequency_below_which_heat_is_carried_in_100_nm_grains_cm-1": {"50%": 199, "90%": 430}, "percent_of_heat_by_the_lowest_three_branches_in_100_nm_grains": 25, "lattice_thermal_diffusivity_mm2_per_s": 0.91, "isochoric_heat_capacity_MJ_per_m3_K": 2.86, "heat_carriers": {"median_free_path_nm": 1.9, "median_speed_km_per_s": 3.1, "median_lifetime_ps": 0.65, "percent_of_heat_capacity_that_carries_half_the_heat": 6.2}, "frequency_below_which_heat_is_carried_cm-1": {"50%": 182, "90%": 417}, "percent_of_heat_by_frequency_cm-1": {"0 to 50": 20, "50 to 100": 15, "100 to 150": 11, "150 to 200": 10, "200 to 250": 7, "250 to 300": 6, "300 to 350": 10, "350 to 400": 10, "400 to 450": 5, "450 to 500": 4, "over 500": 3}, "percent_of_heat_by_branch": {"1": 5, "2": 24, "3": 3, "4": 3, "5": 4, "6": 2, "7 to 42": 59}, "modes_that_carry_the_most_heat": [{"branch": 2, "at": "q = (0, 1/3, 0)", "equivalent_wavevectors": 2, "frequency_cm-1": 40, "speed_km_per_s": 4.0, "lifetime_ps": 22, "percent_of_heat": 4.5}, {"branch": 2, "at": "q = (0, 1/3, 1/13)", "equivalent_wavevectors": 4, "frequency_cm-1": 48, "speed_km_per_s": 3.9, "lifetime_ps": 13, "percent_of_heat": 3.8}, {"branch": 2, "at": "q = (1/13, 0, 0)", "equivalent_wavevectors": 2, "frequency_cm-1": 28, "speed_km_per_s": 4.1, "lifetime_ps": 27, "percent_of_heat": 3.6}, {"branch": 2, "at": "q = (0, 0, 1/13)", "equivalent_wavevectors": 2, "frequency_cm-1": 27, "speed_km_per_s": 3.8, "lifetime_ps": 20, "percent_of_heat": 2.4}, {"branch": 2, "at": "q = (1/13, 0, 1/13)", "equivalent_wavevectors": 4, "frequency_cm-1": 34, "speed_km_per_s": 3.7, "lifetime_ps": 6.9, "percent_of_heat": 1.4}, {"branch": 2, "at": "q = (1/13, 1/3, 1/13)", "equivalent_wavevectors": 8, "frequency_cm-1": 48, "speed_km_per_s": 3.4, "lifetime_ps": 3.4, "percent_of_heat": 1.2}, {"branch": 6, "at": "q = (2/13, 1/3, 0)", "equivalent_wavevectors": 4, "frequency_cm-1": 107, "speed_km_per_s": 5.0, "lifetime_ps": 3.6, "percent_of_heat": 1.1}, {"branch": 2, "at": "q = (2/13, 0, 0)", "equivalent_wavevectors": 2, "frequency_cm-1": 54, "speed_km_per_s": 3.7, "lifetime_ps": 9.9, "percent_of_heat": 0.9}], "heat_capacity_weighted_anharmonic_linewidth_percent_of_frequency": 6.8, "cubic_forces_at_classical_thermal_displacements_percent_of_harmonic": 19, "four_phonon_percent_of_heat_carrying_phonons_scattering": 18, "tunnelling_percent_of_conductivity": 27}, "ground_state": {"method": "r²SCAN+U", "program": "dft", "energy_above_hull_meV_per_atom": 22, "magnetic_order": "antiferromagnetic"}, "notes_on_the_results": {"notes": ["In r²SCAN+U the crystal has no gap, or one of under 0.1 eV. Heat that electrons carry, which is most of a good metal's, is left out, and so is their scattering of phonons. In our test, InAs, InSb and black phosphorus, whose calculated gaps are under 0.1 eV, came within 13% of their measured conductivities. Cu, TiC and θ-TaN came within 15% of the lattice's part in published calculations that have that scattering, but W was 4 times as high. Al was about 2 to 3.5 times as high as published even without it. TiN, HfN, TaC and NbC, which were checked for their high values, were 4 to 9 times as high as published lattice parts.", "The conductivity would be 24% higher without four-phonon scattering, and 2% lower in the relaxation-time approximation.", "Our own correction for the longest sound waves, which phono3py's mesh samples poorly, gives 6% of the conductivity.", "The grains' walls are taken to scatter every phonon. The conductivity in grains includes 0.71 W/(m K) of tunnelling, which was calculated again with the walls' scattering added to the modes' widths. The values by axis within one grain include tunnelling.", "Tunnelling isn't calculated again for the mean values without four-phonon scattering and with one isotope of each element, but is held at 0.71 W/(m K).", "By the fitted force constants, the lowest optical mode at Γ is 61 cm⁻¹, moving the atoms mostly along c, with 74% of its kinetic energy on O (68% on O1) and 15% on Cu; and the lowest mode of the waves that double the cell, at q = (0, 1/2, 0), is 26 cm⁻¹, moving the atoms mostly along c, with 51% of its kinetic energy on Sr (30% on Sr2 and 21% on Sr1), 25% on O and 24% on Fe. Under 40 cm⁻¹ the fit can be off by tens of cm⁻¹, and can hide a weak instability. A mode can be low because its atoms are heavy, so these shares needn't show which atom is held most loosely.", "At 300 K its phonons are strongly damped. Heat then also shifts their frequencies, which is left out, and can change the value by a third or more.", "A separate calculation of its harmonic spectrum, by frozen waves, found no imaginary mode at its own wavevectors.", "The remaining notes are on the crystal's structure and ground state.", "Against the structure on which the magnetic orders were first compared, the lowest one's relaxation strains the crystal by up to 1.4% and shifts atoms by up to 0.13 Å.", "The crystal comes out as a metal with its U, which suits insulators: a U favours moments, and an order of charges or orbitals that would open a gap can be missed."]}, "run_times": {"this_property": ["Drawing of randomly displaced supercells: 2 s on 4 vCPUs (AMD EPYC).", "r²SCAN+U single point, 104 runs (spin-polarised): from 39 s (42 atoms, 30 k-points) to 3.1 min (70 atoms, 48 k-points) on 16 vCPUs (AMD EPYC), summing to 2.3 h.", "phono3py and FourPhonon, phonon Boltzmann transport with three-phonon scattering and randomly sampled four-phonon processes, after a fit of force constants to given forces (14 atoms, 507 three-phonon q-points): 3.1 min on 16 vCPUs (Intel Xeon).", "Together these used 37 vCPU-hours."]}}